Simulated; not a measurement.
{"formula": "SrBi3", "space_group": "Pm-3m", "property": "electron–phonon coupling and superconductivity", "method": {"name": "Harmonic phonons and their coupling to the electrons by linear response in r²SCAN, without spin–orbit coupling, and then the isotropic Eliashberg equations, with an assumed μ* of 0.13, the conventional value (arXiv:cond-mat/9604124), which we take at the phonons' root mean square energy", "program": "dft", "known_error": "In our tests on 39 superconductors it gave 0.3 to 5.5 times the measured transition temperature, and typically 1.3 times, on 20 its λ was typically 1.5 times the value inferred from experiment, and a few metals that hardly superconduct, or don't, got transitions of up to 12 K."}, "notes": ["The mesh of phonons stands for a supercell 15 Å wide. The electrons' smearing of 0.4 eV, with which the phonons were calculated, can hide a weak charge-density wave. For the sums over the Fermi surface, the phonons and their coupling were interpolated onto a much denser mesh.", "Our own script gets the gap at 0 K, which is Δ and not 2Δ, from the isotropic transition by Mitrović's fit, the coherence length from that gap, and the penetration depth from λ and the plasma energy, as means over directions for a crystal without defects."], "structure": {"cell": {"a": 5.019}, "sites": [["Sr", "1a", 0, 0, 0], ["Bi", "3c", 0, 0.5, 0.5]], "relaxed_in": "r²SCAN+rVV10", "starting_structure": "a calculated one from the Materials Project"}, "values": {"electron_phonon_coupling_lambda": 1.38, "lambda_by_the_element_that_moves": {"Sr": 0.15, "Bi": 1.23}, "three_lowest_branches_share_of_lambda_percent": 59, "most_strongly_coupled_share_of_the_zone_that_gives_half_of_lambda_percent": 44, "superconducting_temperature_K": 4.8, "superconducting_temperature_at_other_mu_star_K": {"0.10": 5.5, "0.16": 4.2}, "superconducting_temperature_anisotropic_K": 4.9, "superconducting_temperature_by_mcmillans_formula_K": 4.6, "superconducting_temperature_by_allen_and_dynes_formula_K": 5.1, "superconducting_gap_meV": 0.87, "gap_spread_percent": 34, "london_penetration_depth_nm": 46, "coherence_length_nm": 110, "sommerfeld_coefficient_with_phonon_enhancement_mJ_per_K2_per_mol_of_formula_units": 9.8, "states_of_both_spins_at_fermi_level_per_eV_per_atom": 0.44, "plasma_energy_eV": 6.6, "root_mean_square_fermi_speed_1e6_m_per_s": 1.1, "coupling_weighted_logarithmic_mean_phonon_energy_meV": 4.2, "coupling_weighted_root_mean_square_phonon_energy_meV": 5.3, "lambda_times_mean_square_phonon_energy_meV2": 39, "phonon_energy_below_which_half_of_lambda_lies_meV": 3.9, "highest_phonon_energy_meV": 14}, "measured": ["The measured superconducting critical temperature is 5.75 K, by magnetisation and heat capacity, on a single crystal (Shao et al., arXiv:1510.05719, 2015).", "The measured Sommerfeld coefficient is 10.25 mJ/K² per mole of formula units, from the heat capacity, on a single crystal (Shao et al., arXiv:1510.05719, 2015).", "A measured coefficient includes the enhancement of the electrons' mass by phonons and by spin fluctuations.", "Measured: Sommerfeld coefficient 2.56 mJ/(K² mol of atoms) (from the heat capacity, on a single crystal).", "Measured: superconducting temperature 5.62 K (L1_2)."], "ground_state": {"method": "r²SCAN+rVV10", "program": "dft", "energy_above_hull_meV_per_atom": 35, "magnetic_order": "none"}, "notes_on_the_results": {"notes": ["The values aren't for the structure given, but for the one to which it relaxes again in r²SCAN without dispersion forces, where its volume is 2.1% larger.", "Phonons under 3.9 meV give half of λ. Phonons this soft may be real, or too soft. In our test, r²SCAN gave Cd such phonons, and over twice its measured λ.", "The anisotropic transition temperature is from equations that let the gap vary over the Fermi surface, and follow the density of states away from the Fermi level. At a quarter of that temperature, the middle 90% of the states at the Fermi level have gaps of 0.79 to 1.09 meV, a spread of 34% of their mean.", "With an eighth of the points on the mesh for the Fermi surface, λ comes out 9% higher, and the transition 0.5 K higher. That is usually mostly the coarser mesh's own error, and no error bar. The full mesh's density of states is within 3% of the converged one. The phonons' own mesh wasn't refined. The phonons were calculated directly at none of the wavevectors that would double the primitive cell, so an instability there could be missed.", "Its λ is over 1.3, and one so large is often overstated. In our test, three compounds with one got about two to four times the λ that measurements give. Spin–orbit coupling is left out, which may matter with Bi."]}, "run_times": {"this_property": ["r²SCAN single point (4 atoms, 5×5×5 k-mesh): 2 s on 4 vCPUs (AMD EPYC 9R45).", "r²SCAN relaxation, 2 runs (4 atoms): 4 s (500 k-points, 4 steps) and 15 s (13×13×13 k-mesh, 2 steps) on 4 vCPUs (Intel Xeon).", "r²SCAN DFPT electron–phonon coupling with its ground state, Boltzmann resistivity and Eliashberg equations (4 atoms, 6×6×6 k-mesh, 3×3×3 q-mesh, 16×16×16 fine k- and q-mesh): 8.2 min on 16 vCPUs (AMD EPYC).", "Together these used 2.2 vCPU-hours."]}}